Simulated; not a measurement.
{"formula": "Ti6AuGa", "space_group": "Pm-3", "property": "magnetic ground state among collinear orders", "method": {"name": "r²SCAN", "program": "dft", "known_error": "On metals with no moment on V to Ni or in an f shell in our tests, it told rightly whether a magnet has a net moment or is an antiferromagnet in 4 of 7, gave moments to 7 of 18 that have no magnetic order, and made weak magnets' moments several times too large. Its competing phases and elements may have used one too. Put on one zero, their energies agreed within 0.13 meV per atom in nine of ten, but about one magnetic run in fifty ended in another state."}, "notes": ["The moments are spins alone, and a site's is that within a sphere whose radius is about 0.4 of its atom's shortest bond.", "The values with spin–orbit coupling rest on a further run, with no atom moved and the spins started along c. All the others leave it out."], "caution": "Some of these results are doubtful; see the notes after them.", "values": {"magnetic_order": "antiferromagnetic", "kind_of_order_is_decided_in_this_method": false, "net_moment_μB_per_formula_unit": 0.0, "site_moments_μB": {"Ti": [0.36, -0.36, 0.25, -0.25, 0.0]}, "with_spin_orbit": {"sizes_of_spin_moments_μB": {"Ti": {"from": 0.0, "to": 0.34}}}, "without_it_on_the_same_k_points": {"sizes_of_spin_moments_μB": {"Ti": {"from": 0.0, "to": 0.34}}}, "list_of_orders": [{"order": "the ground state's order (spins opposed in half of the Ti–Ti pairs at 2.52 Å)", "energy_meV_per_magnetic_atom": -2.1}, {"order": "parallel spins (0.1 μB on Ti)", "energy_meV_per_magnetic_atom": 0}, {"order": "no moments", "energy_meV_per_magnetic_atom": 3.6}]}, "structure": {"cell": {"a": 5.074}, "sites": [["Ti", "6f", 0.2486, 0, 0.5], ["Au", "1a", 0, 0, 0], ["Ga", "1b", 0.5, 0.5, 0.5]], "relaxed_in": "r²SCAN", "starting_structure": "a calculated one from the Open Quantum Materials Database"}, "ground_state": {"method": "r²SCAN", "program": "dft", "energy_above_hull_meV_per_atom": 0}, "notes_on_the_results": {"notes": ["By their coarse meshes of k-points, the list's energies can be several meV off.", "The magnetic order is undecided, since the lowest states are too close to rank with confidence. One of them has a net moment of 0.6 μB per formula unit, and the values are for another. Spins are opposed in half of the Ti–Ti pairs at 2.52 Å and in half at 2.55 Å. DFT often gives a metal weak moments that the real one lacks, so this one's may not be real.", "This is the lowest state found from ten collinear starts. The list's distances and energies, per magnetic atom, are from rougher runs with fewer k-points, on the structure relaxed from parallel spins. With the two compared states relaxed and with the full k-points, this state lies 1.7 meV per magnetic atom below parallel spins. The atoms that count as magnetic here are 2/3 of the Ti."]}}